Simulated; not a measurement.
{"series": "Ions by the loss of Ph from TePhX, in the gas", "what_changes": "the ligand X", "about": "These values are gathered from the members' own records, and the series may have further members that aren't given here. A pair of members is compared in the methods that have both. The methods disagree on it if two put it in opposite orders, each by more than any stated margin, and it's otherwise too close to tell if one is within that margin. Signs are counted likewise. A percentage is null where the mean size is within the margin. Agreement between methods doesn't show that they're right.", "quantities": [{"quantity": "the threshold at 0 K of dissociative attachment, with the electron on what is lost, in eV", "methods_and_checks": ["A threshold is the least energy that an electron has to bring for the parts at rest, with no barrier or resonance calculated, and a negative one means that the step gives out energy. Single points in PySCF, in a triple-zeta basis with diffuse functions (quadruple zeta for CCSD(T)), on ωB97X-D3(BJ) structures, with a shared spin–orbit shift and, unless the value is vertical, zero-point energy. A member may never have been made. Each ion has the lowest form that any start reached. Other isomers weren't searched for, and may lie lower. Thresholds of attachment aren't checked against measurements."], "members": [{"member": "e⁻ + TeHPh → TeH + Ph⁻ (X = H)", "ωB97M-V": 1.52, "PBE0-D3(BJ)": 1.72, "r²SCAN-D4": 1.6, "B2GP-PLYP-D3(BJ)": 1.66, "CCSD(T)": 1.56}, {"member": "e⁻ + TeMePh → TeMe + Ph⁻ (X = Me)", "ωB97M-V": 1.51, "PBE0-D3(BJ)": 1.73, "r²SCAN-D4": 1.64, "B2GP-PLYP-D3(BJ)": 1.67, "CCSD(T)": 1.58}, {"member": "e⁻ + TePh2 → TePh + Ph⁻ (X = Ph)", "ωB97M-V": 1.53, "PBE0-D3(BJ)": 1.71, "r²SCAN-D4": 1.61, "B2GP-PLYP-D3(BJ)": 1.72}, {"member": "e⁻ + TePhCl → TeCl + Ph⁻ (X = Cl)", "ωB97M-V": 1.56, "PBE0-D3(BJ)": 1.75, "r²SCAN-D4": 1.64, "B2GP-PLYP-D3(BJ)": 1.72, "CCSD(T)": 1.61}], "agreement": {"margin": 0.05, "all methods": {"on_each_member's_sign": {"agree": 4, "disagree": 0}, "on_each_pair's_order": {"agree": 0, "disagree": 0, "too_close_to_tell": 6}}, "PBE0-D3(BJ) against ωB97M-V": {"on_each_member's_sign": {"agree": 4, "disagree": 0}, "on_each_pair's_order": {"agree": 0, "disagree": 0, "too_close_to_tell": 6}, "mean_difference": 0.197, "mean_absolute_difference_as_percent_of_the_mean_size": 12.9, "mean_absolute_difference_in_changes_between_members_as_percent_of_their_mean_size": null}, "r²SCAN-D4 against ωB97M-V": {"on_each_member's_sign": {"agree": 4, "disagree": 0}, "on_each_pair's_order": {"agree": 0, "disagree": 0, "too_close_to_tell": 6}, "mean_difference": 0.0925, "mean_absolute_difference_as_percent_of_the_mean_size": 6.0, "mean_absolute_difference_in_changes_between_members_as_percent_of_their_mean_size": null}, "B2GP-PLYP-D3(BJ) against ωB97M-V": {"on_each_member's_sign": {"agree": 4, "disagree": 0}, "on_each_pair's_order": {"agree": 0, "disagree": 0, "too_close_to_tell": 6}, "mean_difference": 0.162, "mean_absolute_difference_as_percent_of_the_mean_size": 10.6, "mean_absolute_difference_in_changes_between_members_as_percent_of_their_mean_size": null}, "CCSD(T) against ωB97M-V": {"on_each_member's_sign": {"agree": 3, "disagree": 0}, "on_each_pair's_order": {"agree": 0, "disagree": 0, "too_close_to_tell": 3}, "mean_difference": 0.0533, "mean_absolute_difference_as_percent_of_the_mean_size": 3.5, "mean_absolute_difference_in_changes_between_members_as_percent_of_their_mean_size": null}}}, {"quantity": "the threshold at 0 K of dissociative ionisation, in eV", "methods_and_checks": ["A threshold is the least energy that an electron has to bring for the parts at rest, with no barrier or resonance calculated, and a negative one means that the step gives out energy. Single points in PySCF, in a triple-zeta basis with diffuse functions (quadruple zeta for CCSD(T)), on ωB97X-D3(BJ) structures, with a shared spin–orbit shift and, unless the value is vertical, zero-point energy. A member may never have been made. Each ion has the lowest form that any start reached. Other isomers weren't searched for, and may lie lower. The check that follows covers only the members that are marked as within it. On 16 measured thresholds of dissociative ionisation (of halomethanes, three hydrides and three carbonyls), ωB97M-V is off by a mean of 0.25 eV (2.1%), which passes the limit of 3% that was set beforehand, as do its trends."], "members": [{"member": "e⁻ + TeHPh → TeH⁺ + Ph + 2 e⁻ (X = H)", "ωB97M-V": 11.71, "PBE0-D3(BJ)": 11.69, "r²SCAN-D4": 11.51, "B2GP-PLYP-D3(BJ)": 11.71, "CCSD(T)": 11.68}, {"member": "e⁻ + TeMePh → TeMe⁺ + Ph + 2 e⁻ (X = Me)", "ωB97M-V": 11.01, "PBE0-D3(BJ)": 10.97, "r²SCAN-D4": 10.8, "B2GP-PLYP-D3(BJ)": 11.03, "CCSD(T)": 11.03}, {"member": "e⁻ + TePh2 → TePh⁺ + Ph + 2 e⁻ (X = Ph)", "ωB97M-V": 10.62, "PBE0-D3(BJ)": 10.48, "r²SCAN-D4": 10.27, "B2GP-PLYP-D3(BJ)": 10.67}, {"member": "e⁻ + TePhCl → TeCl⁺ + Ph + 2 e⁻ (X = Cl)", "ωB97M-V": 11.57, "PBE0-D3(BJ)": 11.5, "r²SCAN-D4": 11.27, "B2GP-PLYP-D3(BJ)": 11.59, "CCSD(T)": 11.58}], "agreement": {"margin": 0.05, "all methods": {"on_each_member's_sign": {"agree": 4, "disagree": 0}, "on_each_pair's_order": {"agree": 6, "disagree": 0}}, "PBE0-D3(BJ) against ωB97M-V": {"on_each_member's_sign": {"agree": 4, "disagree": 0}, "on_each_pair's_order": {"agree": 6, "disagree": 0}, "mean_difference": -0.0675, "mean_absolute_difference_as_percent_of_the_mean_size": 0.6, "mean_absolute_difference_in_changes_between_members_as_percent_of_their_mean_size": 10.2}, "r²SCAN-D4 against ωB97M-V": {"on_each_member's_sign": {"agree": 4, "disagree": 0}, "on_each_pair's_order": {"agree": 6, "disagree": 0}, "mean_difference": -0.265, "mean_absolute_difference_as_percent_of_the_mean_size": 2.4, "mean_absolute_difference_in_changes_between_members_as_percent_of_their_mean_size": 14.1}, "B2GP-PLYP-D3(BJ) against ωB97M-V": {"on_each_member's_sign": {"agree": 4, "disagree": 0}, "on_each_pair's_order": {"agree": 6, "disagree": 0}, "mean_difference": 0.0225, "mean_absolute_difference_as_percent_of_the_mean_size": 0.2, "mean_absolute_difference_in_changes_between_members_as_percent_of_their_mean_size": 3.9}, "CCSD(T) against ωB97M-V": {"on_each_member's_sign": {"agree": 3, "disagree": 0}, "on_each_pair's_order": {"agree": 3, "disagree": 0}, "mean_difference": 0.0, "mean_absolute_difference_as_percent_of_the_mean_size": 0.2, "mean_absolute_difference_in_changes_between_members_as_percent_of_their_mean_size": 7.1}}}, {"quantity": "the threshold at 0 K of dissociative attachment, with the electron on what remains, in eV", "methods_and_checks": ["A threshold is the least energy that an electron has to bring for the parts at rest, with no barrier or resonance calculated, and a negative one means that the step gives out energy. Single points in PySCF, in a triple-zeta basis with diffuse functions (quadruple zeta for CCSD(T)), on ωB97X-D3(BJ) structures, with a shared spin–orbit shift and, unless the value is vertical, zero-point energy. A member may never have been made. Each ion has the lowest form that any start reached. Other isomers weren't searched for, and may lie lower. Thresholds of attachment aren't checked against measurements."], "members": [{"member": "e⁻ + TeHPh → TeH⁻ + Ph (X = H)", "ωB97M-V": 0.68, "PBE0-D3(BJ)": 0.65, "r²SCAN-D4": 0.46, "B2GP-PLYP-D3(BJ)": 0.79, "CCSD(T)": 0.68}, {"member": "e⁻ + TeMePh → TeMe⁻ + Ph (X = Me)", "ωB97M-V": 1.02, "PBE0-D3(BJ)": 1.04, "r²SCAN-D4": 0.88, "B2GP-PLYP-D3(BJ)": 1.14, "CCSD(T)": 1.03}, {"member": "e⁻ + TePh2 → TePh⁻ + Ph (X = Ph)", "ωB97M-V": 0.62, "PBE0-D3(BJ)": 0.6, "r²SCAN-D4": 0.41, "B2GP-PLYP-D3(BJ)": 0.72}, {"member": "e⁻ + TePhCl → TeCl⁻ + Ph (X = Cl)", "ωB97M-V": 0.38, "PBE0-D3(BJ)": 0.41, "r²SCAN-D4": 0.25, "B2GP-PLYP-D3(BJ)": 0.51, "CCSD(T)": 0.4}], "agreement": {"margin": 0.05, "all methods": {"on_each_member's_sign": {"agree": 4, "disagree": 0}, "on_each_pair's_order": {"agree": 5, "disagree": 0, "too_close_to_tell": 1}}, "PBE0-D3(BJ) against ωB97M-V": {"on_each_member's_sign": {"agree": 4, "disagree": 0}, "on_each_pair's_order": {"agree": 5, "disagree": 0, "too_close_to_tell": 1}, "mean_difference": 0.0, "mean_absolute_difference_as_percent_of_the_mean_size": 3.7, "mean_absolute_difference_in_changes_between_members_as_percent_of_their_mean_size": 11.1}, "r²SCAN-D4 against ωB97M-V": {"on_each_member's_sign": {"agree": 4, "disagree": 0}, "on_each_pair's_order": {"agree": 5, "disagree": 0, "too_close_to_tell": 1}, "mean_difference": -0.175, "mean_absolute_difference_as_percent_of_the_mean_size": 25.9, "mean_absolute_difference_in_changes_between_members_as_percent_of_their_mean_size": 17.2}, "B2GP-PLYP-D3(BJ) against ωB97M-V": {"on_each_member's_sign": {"agree": 4, "disagree": 0}, "on_each_pair's_order": {"agree": 6, "disagree": 0}, "mean_difference": 0.115, "mean_absolute_difference_as_percent_of_the_mean_size": 17.0, "mean_absolute_difference_in_changes_between_members_as_percent_of_their_mean_size": 5.1}, "CCSD(T) against ωB97M-V": {"on_each_member's_sign": {"agree": 3, "disagree": 0}, "on_each_pair's_order": {"agree": 3, "disagree": 0}, "mean_difference": 0.01, "mean_absolute_difference_as_percent_of_the_mean_size": 1.4, "mean_absolute_difference_in_changes_between_members_as_percent_of_their_mean_size": 3.1}}}]}